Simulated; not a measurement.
{"material": "Si₀.₁₅₆₂₅Ge₀.₈₄₃₇₅/Si₀.₄₆₈₇₅Ge₀.₅₃₁₂₅ on Si₀.₅Ge₀.₅(001)", "family": "junctions of silicon, germanium and tin", "design": {"substrate": "Si0.5Ge0.5", "face": "001", "first": "Si0.15625Ge0.84375", "second": "Si0.46875Ge0.53125"}, "junction": "Si₀.₁₅₆₂₅Ge₀.₈₄₃₇₅/Si₀.₄₆₈₇₅Ge₀.₅₃₁₂₅ on Si₀.₅Ge₀.₅(001)", "substrate": "Si0.5Ge0.5", "face": "001", "method": "VASP. Each layer is strained to the substrate's lattice and relaxed in r²SCAN+rVV10. Its band edges are HSE06's, plus the shift that spin–orbit coupling gives the valence edge in r²SCAN. A superlattice of the two, relaxed in r²SCAN, lines them up. An alloy's conduction edge is the centre of its lowest unfolded valley. Its valence edge comes from the centre of its cell's three top levels, split again by the standard three-band formula, with its parents' calculated splitting under this strain and the cell's own strength of spin–orbit coupling.", "check_against_measurements": {"summary": "Against 19 measured junctions on (001), the barrier for holes missed by 0.10 eV on average, which passed narrowly. Most were measured by only one laboratory each, 17 have pure silicon as one side, and only three differ in tin, by up to 10%. The four barriers for electrons all join silicon to alloys with at most 35% germanium, so those in germanium-rich or tin alloys are unchecked, as are junctions of germanium with its tin alloys, the (110) face and the gaps.", "properties": {"barrier for holes": {"bar": "met", "least_change_taken_as_resolved": "0.2 eV"}, "barrier for electrons": {"bar": "missed, with only four measured junctions against the six needed, though those were 0.05 eV off on average", "least_change_taken_as_resolved": "0.2 eV"}}}, "limits": "The atoms are at rest and the interfaces abrupt. Each layer is taken as coherent and uniform, whether or not it could be grown so. This method's gaps are mostly too small, by up to about 0.3 eV in cubic III–V compounds, 0.5 in cubic II–VI ones and 0.9 in ZnO, so it can close a narrow gap that is really open. Against the centre of the top levels in cells of 256 atoms, in r²SCAN without spin–orbit coupling, an alloy's valence edge was mostly within 0.04 eV, but up to 0.12 too low in alloys of very unlike anions, whose highest, partly localised level lay up to 0.18 above it. The small cell also mixes the valleys, so the conduction edge can lie 0.3 eV above the cell's lowest level, and is then uncertain by about 0.1.", "definition": "A barrier is the step in energy that a carrier meets in passing from the first layer into the second, as the mean of the superlattice's two interfaces. For electrons it is the second layer's conduction edge less the first's, and for holes the first layer's valence edge less the second's.", "barriers_eV": {"HSE06": {"electrons": -0.155, "holes": 0.302}, "HSE06 with spin–orbit coupling": {"electrons": -0.155, "holes": 0.326}}, "alignment_as_calculated": "of type II, with electrons in the second layer and holes in the first, whose edges lie 0.64 eV apart, though its smaller barrier is near enough to zero for the method's error to change the type", "first_layer": {"material": "Si0.15625Ge0.84375", "cell": "one special quasirandom structure of 32 atoms", "unstrained_a_by_Vegards_law_A": 5.616, "mean_strain_in_plane_percent": -1.34, "strain_along_growth_axis_percent": 0.86, "mean_tensile_stress_in_plane_GPa": -2.0, "mean_bond_lengths_A": {"Ge–Ge": 2.43, "Si–Ge": 2.39, "Si–Si": 2.352}, "band_gap_eV": {"HSE06": 0.88, "HSE06 with spin–orbit coupling": 0.794}, "HSE06_valleys_above_conduction_edge_eV": {"Δ": [0.0, 0.0, 0.19], "L": [0.09, 0.11, 0.1, 0.1], "X": [0.13, 0.14, 0.32], "Γ": [0.63]}, "splitting_of_top_two_valence_bands_from_its_parents_under_this_strain_eV": 0.095, "small_cells_own_highest_level_above_the_valence_edge_eV": -0.002, "structure_before_relaxing": {"cell_A": [[7.836, 0.0, 0.0], [0.0, 7.836, 0.0], [0.0, 0.0, 11.375]], "symbols": ["Si", "Ge", "Ge", "Ge", "Si", "Ge", "Ge", "Ge", "Ge", "Ge", "Ge", "Ge", "Si", "Ge", "Ge", "Ge", "Ge", "Ge", "Si", "Si", "Ge", "Ge", "Ge", "Ge", "Ge", "Ge", "Ge", "Ge", "Ge", "Ge", "Ge", "Ge"], "positions_A": [[0.0, 0.0, 0.711], [1.959, 0.0, 2.133], [1.959, 1.959, 3.555], [0.0, 1.959, 4.976], [0.0, 0.0, 6.398], [1.959, 0.0, 7.82], [1.959, 1.959, 9.242], [0.0, 1.959, 10.664], [0.0, 3.918, 0.711], [1.959, 3.918, 2.133], [1.959, 5.877, 3.555], [0.0, 5.877, 4.976], [0.0, 3.918, 6.398], [1.959, 3.918, 7.82], [1.959, 5.877, 9.242], [0.0, 5.877, 10.664], [3.918, 0.0, 0.711], [5.877, 0.0, 2.133], [5.877, 1.959, 3.555], [3.918, 1.959, 4.976], [3.918, 0.0, 6.398], [5.877, 0.0, 7.82], [5.877, 1.959, 9.242], [3.918, 1.959, 10.664], [3.918, 3.918, 0.711], [5.877, 3.918, 2.133], [5.877, 5.877, 3.555], [3.918, 5.877, 4.976], [3.918, 3.918, 6.398], [5.877, 3.918, 7.82], [5.877, 5.877, 9.242], [3.918, 5.877, 10.664]]}, "structure_after_relaxing": {"cell_A": [[7.836, 0.0, 0.0], [0.0, 7.836, 0.0], [0.0, 0.0, 11.329]], "symbols": ["Si", "Ge", "Ge", "Ge", "Si", "Ge", "Ge", "Ge", "Ge", "Ge", "Ge", "Ge", "Si", "Ge", "Ge", "Ge", "Ge", "Ge", "Si", "Si", "Ge", "Ge", "Ge", "Ge", "Ge", "Ge", "Ge", "Ge", "Ge", "Ge", "Ge", "Ge"], "positions_A": [[-0.005, 0.008, 0.722], [1.931, 0.006, 2.115], [1.974, 1.954, 3.57], [-0.027, 1.959, 4.979], [-0.003, 0.005, 6.366], [1.936, 0.008, 7.753], [1.947, 1.955, 9.197], [-0.0, 1.931, 10.643], [-0.006, 3.909, 0.72], [1.958, 3.912, 2.136], [1.945, 5.881, 3.546], [-0.001, 5.877, 5.004], [-0.003, 3.913, 6.366], [1.932, 3.911, 7.759], [1.95, 5.881, 9.192], [-0.004, 5.905, 10.65], [3.922, 0.004, 0.715], [5.904, 0.032, 2.137], [5.864, 1.954, 3.569], [3.944, 1.955, 4.928], [3.923, 0.031, 6.343], [5.901, 0.003, 7.759], [5.889, 1.955, 9.197], [3.918, 1.958, 10.608], [3.923, 3.914, 0.715], [5.877, 3.886, 2.162], [5.89, 5.882, 3.546], [3.918, 5.882, 4.949], [3.923, 3.887, 6.343], [5.905, 3.915, 7.766], [5.886, 5.881, 9.193], [3.922, 5.878, 10.614]]}}, "second_layer": {"material": "Si0.46875Ge0.53125", "cell": "one special quasirandom structure of 32 atoms", "unstrained_a_by_Vegards_law_A": 5.548, "mean_strain_in_plane_percent": -0.13, "strain_along_growth_axis_percent": -0.17, "mean_tensile_stress_in_plane_GPa": 0.0, "mean_bond_lengths_A": {"Ge–Ge": 2.438, "Si–Ge": 2.395, "Si–Si": 2.359}, "band_gap_eV": {"HSE06": 1.027, "HSE06 with spin–orbit coupling": 0.965}, "HSE06_valleys_above_conduction_edge_eV": {"Δ": [0.04, 0.04, 0.0], "X": [0.16, 0.16, 0.11], "L": [0.4, 0.41, 0.41, 0.42], "Γ": [1.4]}, "splitting_of_top_two_valence_bands_from_its_parents_under_this_strain_eV": 0.012, "small_cells_own_highest_level_above_the_valence_edge_eV": 0.003, "structure_before_relaxing": {"cell_A": [[7.836, 0.0, 0.0], [0.0, 7.836, 0.0], [0.0, 0.0, 11.109]], "symbols": ["Ge", "Ge", "Ge", "Ge", "Si", "Si", "Si", "Ge", "Ge", "Si", "Ge", "Ge", "Si", "Ge", "Ge", "Ge", "Ge", "Si", "Si", "Si", "Si", "Ge", "Si", "Si", "Ge", "Ge", "Ge", "Si", "Si", "Si", "Ge", "Si"], "positions_A": [[0.0, 0.0, 0.694], [1.959, 0.0, 2.083], [1.959, 1.959, 3.472], [0.0, 1.959, 4.86], [0.0, 0.0, 6.249], [1.959, 0.0, 7.638], [1.959, 1.959, 9.026], [0.0, 1.959, 10.415], [0.0, 3.918, 0.694], [1.959, 3.918, 2.083], [1.959, 5.877, 3.472], [0.0, 5.877, 4.86], [0.0, 3.918, 6.249], [1.959, 3.918, 7.638], [1.959, 5.877, 9.026], [0.0, 5.877, 10.415], [3.918, 0.0, 0.694], [5.877, 0.0, 2.083], [5.877, 1.959, 3.472], [3.918, 1.959, 4.86], [3.918, 0.0, 6.249], [5.877, 0.0, 7.638], [5.877, 1.959, 9.026], [3.918, 1.959, 10.415], [3.918, 3.918, 0.694], [5.877, 3.918, 2.083], [5.877, 5.877, 3.472], [3.918, 5.877, 4.86], [3.918, 3.918, 6.249], [5.877, 3.918, 7.638], [5.877, 5.877, 9.026], [3.918, 5.877, 10.415]]}, "structure_after_relaxing": {"cell_A": [[7.836, 0.0, 0.0], [0.0, 7.836, 0.0], [0.0, 0.0, 11.077]], "symbols": ["Ge", "Ge", "Ge", "Ge", "Si", "Si", "Si", "Ge", "Ge", "Si", "Ge", "Ge", "Si", "Ge", "Ge", "Ge", "Ge", "Si", "Si", "Si", "Si", "Ge", "Si", "Si", "Ge", "Ge", "Ge", "Si", "Si", "Si", "Ge", "Si"], "positions_A": [[-0.035, 0.014, 0.716], [1.975, 0.004, 2.082], [1.99, 1.989, 3.484], [-0.026, 1.958, 4.867], [0.024, 0.012, 6.262], [1.974, 0.03, 7.588], [1.988, 1.932, 8.976], [0.0, 1.96, 10.33], [0.026, 3.906, 0.716], [1.976, 3.913, 2.083], [1.99, 5.846, 3.485], [-0.0, 5.877, 4.902], [-0.031, 3.905, 6.262], [1.973, 3.888, 7.588], [1.989, 5.908, 8.977], [-0.004, 5.878, 10.381], [3.953, 0.012, 0.657], [5.859, 0.03, 2.104], [5.846, 1.931, 3.484], [3.943, 1.958, 4.867], [3.895, 0.01, 6.21], [5.863, 0.025, 7.594], [5.848, 1.986, 8.976], [3.918, 1.96, 10.33], [3.891, 3.908, 0.657], [5.86, 3.889, 2.104], [5.847, 5.908, 3.485], [3.919, 5.877, 4.898], [3.95, 3.907, 6.21], [5.863, 3.891, 7.594], [5.847, 5.846, 8.977], [3.922, 5.878, 10.378]]}}, "superlattice_before_relaxing": {"cell_A": [[7.836, 0.0, 0.0], [0.0, 7.836, 0.0], [0.0, 0.0, 33.608]], "symbols": ["Si", "Ge", "Ge", "Ge", "Si", "Ge", "Ge", "Ge", "Ge", "Ge", "Ge", "Ge", "Si", "Ge", "Ge", "Ge", "Ge", "Ge", "Si", "Si", "Ge", "Ge", "Ge", "Ge", "Ge", "Ge", "Ge", "Ge", "Ge", "Ge", "Ge", "Ge", "Si", "Ge", "Ge", "Ge", "Ge", "Ge", "Ge", "Ge", "Ge", "Ge", "Si", "Si", "Ge", "Ge", "Ge", "Ge", "Ge", "Ge", "Ge", "Ge", "Si", "Si", "Si", "Ge", "Ge", "Si", "Ge", "Ge", "Si", "Ge", "Ge", "Ge", "Ge", "Si", "Si", "Si", "Si", "Ge", "Si", "Si", "Ge", "Ge", "Ge", "Si", "Si", "Si", "Ge", "Si", "Ge", "Ge", "Ge", "Ge", "Ge", "Si", "Ge", "Ge", "Ge", "Si", "Si", "Si", "Ge", "Ge", "Ge", "Si"], "positions_A": [[7.831, 0.008, 0.722], [1.931, 0.006, 2.115], [1.974, 1.954, 3.57], [7.809, 1.959, 4.979], [7.833, 0.005, 6.366], [1.936, 0.008, 7.753], [1.947, 1.955, 9.197], [7.836, 1.931, 10.643], [7.83, 3.909, 0.72], [1.958, 3.912, 2.136], [1.945, 5.881, 3.546], [7.835, 5.877, 5.004], [7.833, 3.913, 6.366], [1.932, 3.911, 7.759], [1.95, 5.881, 9.192], [7.832, 5.905, 10.65], [3.922, 0.004, 0.715], [5.904, 0.032, 2.137], [5.864, 1.954, 3.569], [3.944, 1.955, 4.928], [3.923, 0.031, 6.343], [5.901, 0.003, 7.759], [5.889, 1.955, 9.197], [3.918, 1.958, 10.608], [3.923, 3.914, 0.715], [5.877, 3.886, 2.162], [5.89, 5.882, 3.546], [3.918, 5.882, 4.949], [3.923, 3.887, 6.343], [5.905, 3.915, 7.766], [5.886, 5.881, 9.193], [3.922, 5.878, 10.614], [7.831, 0.008, 12.05], [1.931, 0.006, 13.443], [1.974, 1.954, 14.898], [7.809, 1.959, 16.308], [7.83, 3.909, 12.049], [1.958, 3.912, 13.465], [1.945, 5.881, 14.875], [7.835, 5.877, 16.332], [3.922, 0.004, 12.044], [5.904, 0.032, 13.466], [5.864, 1.954, 14.897], [3.944, 1.955, 16.257], [3.923, 3.914, 12.043], [5.877, 3.886, 13.49], [5.89, 5.882, 14.875], [3.918, 5.882, 16.278], [7.801, 0.014, 17.709], [1.975, 0.004, 19.075], [1.99, 1.989, 20.477], [7.81, 1.958, 21.86], [0.024, 0.012, 23.255], [1.974, 0.03, 24.582], [1.988, 1.932, 25.969], [0.0, 1.96, 27.323], [0.026, 3.906, 17.709], [1.976, 3.913, 19.076], [1.99, 5.846, 20.478], [7.836, 5.877, 21.895], [7.805, 3.905, 23.255], [1.973, 3.888, 24.581], [1.989, 5.908, 25.971], [7.832, 5.878, 27.374], [3.953, 0.012, 17.65], [5.859, 0.03, 19.097], [5.846, 1.931, 20.477], [3.943, 1.958, 21.86], [3.895, 0.01, 23.204], [5.863, 0.025, 24.587], [5.848, 1.986, 25.97], [3.918, 1.96, 27.323], [3.891, 3.908, 17.65], [5.86, 3.889, 19.097], [5.847, 5.908, 20.478], [3.919, 5.877, 21.891], [3.95, 3.907, 23.203], [5.863, 3.891, 24.587], [5.847, 5.846, 25.971], [3.922, 5.878, 27.371], [7.801, 0.014, 28.786], [1.975, 0.004, 30.152], [1.99, 1.989, 31.554], [7.81, 1.958, 32.936], [0.026, 3.906, 28.786], [1.976, 3.913, 30.153], [1.99, 5.846, 31.555], [7.836, 5.877, 32.972], [3.953, 0.012, 28.727], [5.859, 0.03, 30.174], [5.846, 1.931, 31.554], [3.943, 1.958, 32.937], [3.891, 3.908, 28.727], [5.86, 3.889, 30.174], [5.847, 5.908, 31.555], [3.919, 5.877, 32.968]]}, "superlattice_after_relaxing": {"cell_A": [[7.836, 0.0, 0.0], [0.0, 7.836, 0.0], [0.0, 0.0, 33.608]], "symbols": ["Si", "Ge", "Ge", "Ge", "Si", "Ge", "Ge", "Ge", "Ge", "Ge", "Ge", "Ge", "Si", "Ge", "Ge", "Ge", "Ge", "Ge", "Si", "Si", "Ge", "Ge", "Ge", "Ge", "Ge", "Ge", "Ge", "Ge", "Ge", "Ge", "Ge", "Ge", "Si", "Ge", "Ge", "Ge", "Ge", "Ge", "Ge", "Ge", "Ge", "Ge", "Si", "Si", "Ge", "Ge", "Ge", "Ge", "Ge", "Ge", "Ge", "Ge", "Si", "Si", "Si", "Ge", "Ge", "Si", "Ge", "Ge", "Si", "Ge", "Ge", "Ge", "Ge", "Si", "Si", "Si", "Si", "Ge", "Si", "Si", "Ge", "Ge", "Ge", "Si", "Si", "Si", "Ge", "Si", "Ge", "Ge", "Ge", "Ge", "Ge", "Si", "Ge", "Ge", "Ge", "Si", "Si", "Si", "Ge", "Ge", "Ge", "Si"], "positions_A": [[7.831, 0.015, 0.737], [1.936, 0.012, 2.117], [1.977, 1.954, 3.574], [7.809, 1.959, 4.979], [7.834, 0.004, 6.363], [1.935, 0.008, 7.751], [1.945, 1.955, 9.194], [7.836, 1.931, 10.641], [7.82, 3.901, 0.738], [1.965, 3.905, 2.133], [1.948, 5.88, 3.54], [7.837, 5.877, 5.0], [7.833, 3.913, 6.364], [1.931, 3.91, 7.757], [1.949, 5.882, 9.188], [7.832, 5.905, 10.646], [3.922, 0.007, 0.704], [5.899, 0.033, 2.142], [5.861, 1.951, 3.575], [3.944, 1.955, 4.933], [3.922, 0.03, 6.343], [5.903, 0.003, 7.756], [5.891, 1.955, 9.193], [3.918, 1.959, 10.6], [3.935, 3.909, 0.703], [5.87, 3.885, 2.177], [5.888, 5.884, 3.55], [3.917, 5.881, 4.949], [3.923, 3.888, 6.344], [5.907, 3.915, 7.763], [5.888, 5.881, 9.188], [3.923, 5.878, 10.605], [7.83, 0.007, 12.045], [1.934, 0.005, 13.429], [1.981, 1.948, 14.885], [7.808, 1.959, 16.273], [7.833, 3.911, 12.045], [1.961, 3.914, 13.463], [1.95, 5.889, 14.87], [7.829, 5.879, 16.308], [3.923, 0.003, 12.033], [5.902, 0.033, 13.458], [5.857, 1.959, 14.882], [3.945, 1.953, 16.252], [3.921, 3.915, 12.033], [5.874, 3.886, 13.475], [5.886, 5.877, 14.86], [3.925, 5.885, 16.278], [7.802, 0.011, 17.728], [1.975, 0.009, 19.095], [1.989, 1.992, 20.493], [7.81, 1.959, 21.875], [0.026, 0.011, 23.264], [1.975, 0.031, 24.586], [1.989, 1.932, 25.97], [0.0, 1.96, 27.32], [0.016, 3.909, 17.726], [1.977, 3.909, 19.083], [1.992, 5.844, 20.487], [7.838, 5.876, 21.906], [7.806, 3.906, 23.264], [1.974, 3.888, 24.586], [1.989, 5.908, 25.972], [7.831, 5.877, 27.374], [3.954, 0.035, 17.679], [5.861, 0.029, 19.12], [5.849, 1.93, 20.496], [3.943, 1.958, 21.871], [3.893, 0.01, 23.211], [5.863, 0.026, 24.591], [5.847, 1.988, 25.97], [3.917, 1.961, 27.321], [3.903, 3.885, 17.668], [5.86, 3.89, 19.124], [5.845, 5.909, 20.498], [3.917, 5.877, 21.903], [3.95, 3.907, 23.211], [5.862, 3.891, 24.59], [5.846, 5.845, 25.972], [3.921, 5.876, 27.369], [7.799, 0.015, 28.781], [1.977, 0.003, 30.139], [1.992, 1.979, 31.548], [7.808, 1.931, 32.922], [0.028, 3.905, 28.784], [1.974, 3.913, 30.157], [1.99, 5.855, 31.552], [7.829, 5.903, 32.962], [3.953, 0.012, 28.718], [5.856, 0.031, 30.166], [5.844, 1.932, 31.546], [3.944, 1.957, 32.924], [3.888, 3.908, 28.726], [5.86, 3.888, 30.166], [5.846, 5.907, 31.541], [3.926, 5.878, 32.95]]}, "run_times": ["r²SCAN+rVV10 relaxation of a strained layer in VASP, 2 runs (32 atoms): 1,211 to 2,492 s each on 16 vCPUs (AMD EPYC).", "r²SCAN and HSE06 levels of a strained layer in VASP, 2 runs (32 atoms): 1,340 to 2,894 s each on 16 vCPUs (AMD EPYC).", "r²SCAN levels of a strained layer, without and with spin–orbit coupling, in VASP, 2 runs (32 atoms): 420 to 736 s each on 16 vCPUs (AMD EPYC, Intel Xeon).", "r²SCAN relaxation of the superlattice in VASP (96 atoms): 1,128 s on 60 vCPUs (AMD EPYC)."]}